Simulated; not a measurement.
{"formula": "Cu2Al2SeS3", "space_group": "C2", "property": "point defect", "of": {"defect": "Al on Cu's site"}, "method": {"name": "HSE06 supercell at one k-point, with the atoms held where r²SCAN left them after a search in PBEsol, and corrected for its size", "program": "VASP 6.6.1, with our DFT code for the band gap and the permittivities, and pydefect 0.10.1 for the correction", "known_error": "This sort of defect wasn't checked systematically, but donors' levels deeper than 0.1 eV were 0.3 eV from measured ones on average, and anion vacancies' 0.5 eV."}, "notes": ["Charges from +2 to −4 were calculated, in a supercell of 48 atoms whose images lie 10.0 Å apart. There, at one mean-value k-point, away from Γ, VASP relaxed 26 defect structures with PBEsol, and then, with r²SCAN, the best at each charge that the defect held. A relaxation stops, often at its first step in the second functional, once it is predicted to gain under 4 meV more in the first or 8 meV in the second, and that gain is counted. One that runs out of steps may have up to 50 meV left. The size correction (after Kumagai and Oba) uses a static permittivity of 8.1 to 8.4 by axis.", "This Al has its usual valence at a charge of +2, so at −2 the last electrons may be trapped on the host's atoms beside it. Only the nearest neighbours are listed, so longer bonds may be left out.", "The remaining notes are on the crystal's structure and ground state.", "r²SCAN puts Cu's and Ag's filled d levels too high, so such a compound's gap is typically 0.6 to 1.1 eV too narrow, and can close."], "caution": "Some of these results are doubtful; see the notes after them.", "structure": {"cell": {"a": 11.871, "b": 5.365, "c": 5.369, "beta": 116.57}, "sites": [["Cu", "4c", 0.1321, 0, 0.8676], ["Al", "4c", 0.1274, 0.5205, 0.3839], ["Se", "2a", 0, 0.2625, 0], ["S", "2b", 0, 0.7578, 0.5], ["S", "4c", 0.2501, 0.2652, 0.7413]], "relaxed_in": "r²SCAN", "starting_structure": "a calculated one from the Open Quantum Materials Database"}, "values": {"host_band_gap_eV": 2.85, "stable_charges": [2, 0, -2], "transition_levels": [{"charges": "+2/0", "above_valence_band_eV": 1.73, "below_conduction_band_eV": 1.12}, {"charges": "0/-2", "above_valence_band_eV": 2.75, "below_conduction_band_eV": 0.1}]}, "ground_state": {"method": "r²SCAN", "program": "our DFT code", "energy_above_hull_meV_per_atom": 5, "magnetic_order": "none"}, "notes_on_the_results": {"notes": ["VASP then ran HSE06 on five of the defect's structures and on the perfect cell, with the atoms held. Those are the states that were stable in r²SCAN or might become so, and the hybrid hasn't tested any other charge. The valence-band top is the perfect cell's highest level, moved by r²SCAN's step from its k-point to the true top, and the gap of 2.8 eV is HSE06's by our DFT code.", "As the Fermi level rises through the gap, the defect's charge goes from +2 to 0, then −2. (+2/0) lies 1.73 eV above the valence-band top and 1.12 eV below the conduction-band bottom. It takes more than one electron at once (negative U), and there the charge +1 lies 0.15 eV higher. (0/−2) lies 2.75 eV above the valence-band top and 0.10 eV below the conduction-band bottom. It takes more than one electron at once (negative U), and there the charge −1 lies 0.17 eV higher.", "Counting from the valence-band top, the study from r²SCAN's energies, in the same gap, has (+2/0) at 1.72 eV; (0/−2) at 2.82 eV.", "At a charge of +2, it has 3 S at 2.28 Å and 1 Se at 2.37 Å, where Cu had 3 S at 2.30 Å and 1 Se at 2.44 Å. At a charge of 0, it has 3 S at 2.32 to 2.69 Å, 1 Cu at 2.37 Å and 1 Se at 2.41 Å, where Cu had 3 S at 2.30 Å and 1 Se at 2.44 Å, and lies 0.7 Å off the site, and one Cu atom has moved 1.1 Å towards the defect's site. At a charge of −2, it has 1 Cu at 2.40 Å, 3 S at 2.43 to 2.84 Å, 1 Se at 2.44 Å and 2 Al at 2.77 to 2.82 Å, where Cu had 3 S at 2.30 Å and 1 Se at 2.44 Å, and lies 1.0 Å off the site, and one Cu atom has moved 1.1 Å towards the defect's site.", "At a charge of −4 at least one starting structure didn't settle, or rearranged the whole cell, and is left out. That near the conduction-band bottom, and at so high a charge, (0/−2) may not lie in the gap at all, given the error of the correction for the cell's size.", "HSE06 often makes so wide a gap too narrow, by a few tenths of an eV or, in the widest, by over 2 eV, so levels may lie further from one edge or both than is given, and one just inside the true gap may be missed."]}, "run_times": {"this_property": ["Our DFT code, r²SCAN single point (8 atoms, 60 k-points): 7 s on 4 vCPUs (AMD EPYC).", "Our DFT code, HSE06 single point with band energies (8 atoms, 60 k-points, bands at 2 k-points): 55 s on 16 vCPUs (AMD EPYC).", "Our DFT code, r²SCAN single point with band energies (8 atoms, 128 k-points, bands at 4 k-points): 12 s on 4 vCPUs (AMD EPYC).", "Our DFT code, r²SCAN DFPT Γ-point phonons, permittivity and Born charges with their ground state (8 atoms, 96 k-points, further k-points of its own for the field's response): 36 s on 16 vCPUs (AMD EPYC).", "pydefect, finite-size charge corrections, 31 runs: 2 to 3 s each on 4 vCPUs, summing to 69 s.", "Its runs, timed or not, include those on the perfect crystal, and the semilocal search for the defect's structures."]}}